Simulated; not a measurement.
{"formula": "SnN2Te2", "space_group": "C2/m", "property": "electric field gradients and quadrupole couplings", "method": {"name": "r²SCAN+rVV10", "program": "dft", "known_error": "In our tests on 74 crystals, 83 quadrupole couplings of various elements lay typically 10% from the measured ones, and within 25% four times in five, though small ones can be far off."}, "notes": ["The gradients are for atoms at rest. Vzz is the tensor's principal value of largest size. A coupling is the size of eQVzz/h, for the isotope's tabulated quadrupole moment Q (Stone, IAEA, INDC(NDS)-0833, 2021).", "Spin–orbit coupling is left out, which can move the gradients at and beside Sn and Te. In our tests it moved some heavy elements' by next to nothing, and Bi's in Bi₂Se₃ by over half."], "caution": "Some of these results are doubtful; see the notes after them.", "structure": {"cell": {"a": 7.064, "b": 4.099, "c": 10.512, "beta": 98.92}, "sites": [["Sn", "2a", 0, 0, 0], ["N", "4i", 0.0583, 0, 0.4713], ["Te", "4i", 0.3727, 0, 0.1687]], "relaxed_in": "r²SCAN+rVV10", "starting_structure": "a calculated one from the Alexandria database"}, "values": {"sites": {"Sn": {"Vzz_1e21_V_per_m2": -0.33, "asymmetry": 0.38}, "N": {"Vzz_1e21_V_per_m2": -11.5, "asymmetry": 0.01, "Vzz_axis": "towards a neighbouring N", "isotope": "14N", "quadrupole_coupling_size_MHz": 5.66, "highest_NQR_line_MHz": 4.25}, "Te": {"Vzz_1e21_V_per_m2": -7.99, "asymmetry": 0.06}}}, "ground_state": {"method": "r²SCAN+rVV10", "program": "dft", "energy_above_hull_meV_per_atom": 60, "magnetic_order": "none"}, "notes_on_the_results": {"notes": ["By Löwdin's projections, N's p orbital along the axis of Vzz holds 1.35 electrons, and the two across it 0.99 each on average. These counts move charge from anions to cations, so they compare only between sites with like neighbours, and to about 0.03 electron. In our tests such counts followed large changes of a gradient, but not always those of about 10%.", "At Sn and Te, a coarser mesh of k-points may change the gradient by up to a quarter, or by 0.04 × 10²¹ V/m² where it is small."]}, "run_times": {"this_property": ["r²SCAN+rVV10 single point with electric field gradients, 2 runs (5 atoms): 11 s (1,280 k-points) and 21 s (2,592 k-points) on 16 vCPUs (AMD EPYC).", "r²SCAN+rVV10 single point (5 atoms, 576 k-points): 9 s on 16 vCPUs (AMD EPYC).", "Together these used 11 vCPU-minutes."]}}